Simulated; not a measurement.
{"formula": "Mg4Ir2GeSi", "space_group": "P-6m2", "property": "electron–phonon coupling and superconductivity", "method": {"name": "Harmonic phonons and their coupling to the electrons by linear response in r²SCAN, without spin–orbit coupling, and then the isotropic Eliashberg equations, with an assumed μ* of 0.13, the conventional value (arXiv:cond-mat/9604124), which we take at the phonons' root mean square energy", "program": "dft", "known_error": "In our tests on 39 superconductors it gave 0.3 to 5.5 times the measured transition temperature, and typically 1.3 times, on 20 its λ was typically 1.5 times the value inferred from experiment, and a few metals that hardly superconduct, or don't, got transitions of up to 12 K."}, "notes": ["The mesh of phonons stands for a supercell 13 Å wide. The electrons' smearing of 0.4 eV, with which the phonons were calculated, can hide a weak charge-density wave. For the sums over the Fermi surface, the phonons and their coupling were interpolated onto a much denser mesh.", "With an eighth of the points on the mesh for the Fermi surface, λ comes out within 1%. The full mesh's density of states is within 3% of the converged one. The phonons' own mesh wasn't refined. At q = (0.5, 0, 0) and q = (0.5, 0, 0.5) in the reciprocal axes of the cell that is given, where a distortion would double the primitive cell, the phonons are merely interpolated, so an instability there could be missed.", "Spin–orbit coupling is left out, which may matter with Ir.", "A transition temperature of zero means that none was found down to 0.1 K."], "values": {"electron_phonon_coupling_lambda": 0.24, "lambda_by_the_element_that_moves": {"Mg": 0.07, "Ir": 0.1, "Ge": 0.04, "Si": 0.03}, "three_lowest_branches_share_of_lambda_percent": 31, "most_strongly_coupled_share_of_the_zone_that_gives_half_of_lambda_percent": 39, "superconducting_temperature_K": 0.0, "superconducting_temperature_at_other_mu_star_K": {"0.10": 0, "0.16": 0}, "superconducting_temperature_anisotropic_K": 0.0, "sommerfeld_coefficient_with_phonon_enhancement_mJ_per_K2_per_mol_of_formula_units": 4.9, "states_of_both_spins_at_fermi_level_per_eV_per_atom": 0.21, "plasma_energy_eV": 5.1, "root_mean_square_fermi_speed_1e6_m_per_s": 0.9, "coupling_weighted_logarithmic_mean_phonon_energy_meV": 18, "coupling_weighted_root_mean_square_phonon_energy_meV": 25, "lambda_times_mean_square_phonon_energy_meV2": 150, "phonon_energy_below_which_half_of_lambda_lies_meV": 16, "highest_phonon_energy_meV": 50}, "structure": {"cell": {"a": 4.219, "c": 8.79}, "sites": [["Mg", "2g", 0, 0, 0.3346], ["Mg", "2h", "1/3", "2/3", 0.1685], ["Ir", "1a", 0, 0, 0], ["Ir", "1d", "1/3", "2/3", 0.5], ["Ge", "1e", "2/3", "1/3", 0], ["Si", "1f", "2/3", "1/3", 0.5]], "relaxed_in": "r²SCAN", "starting_structure": "a calculated one from the Open Quantum Materials Database"}, "ground_state": {"method": "r²SCAN", "program": "dft", "energy_above_hull_meV_per_atom": 5, "magnetic_order": "none"}, "run_times": {"this_property": ["r²SCAN single point, 2 runs (8 atoms): 6 s (108 k-points) and 18 s (864 k-points) on 4 vCPUs (Intel Xeon).", "r²SCAN relaxation (8 atoms, 405 k-points, 5 steps): 18 s on 4 vCPUs (Intel Xeon).", "r²SCAN DFPT electron–phonon coupling with its ground state, Boltzmann resistivity and Eliashberg equations (8 atoms, 486 k-points, 18-point q-mesh, 9,216-point fine k- and q-mesh): 13 min on 60 vCPUs (Intel Xeon).", "Together these used 13 vCPU-hours."]}}